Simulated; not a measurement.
{"formula": "BaHf4Se8", "space_group": "R-3m", "property": "relaxed structure and formation energy", "method": {"name": "r²SCAN+rVV10", "program": "dft", "known_error": "On compounds with a large volume per atom in our tests, it missed measured formation enthalpies by 0.06 eV per atom and volumes by 1.7% on average. Its competing phases and elements may have used any of our builds. Put on one zero, their energies agreed within 0.13 meV per atom in nine of ten, but about one magnetic run in fifty ended in another state."}, "notes": ["A learned potential took the relaxation's first steps, and DFT finished it. No distortion of lower symmetry was looked for, except any that an order of spins or orbitals brings, so the crystal may be unstable against one.", "The values with spin–orbit coupling rest on a further run, with no atom moved. All the others leave it out.", "The hull is built from a list of measured and predicted phases of these elements, in the same method. Most of those were relaxed by a learned potential and then loosely by DFT, which in a few left the potential's cell as it was.", "In our tests the cohesive energies of 22 transition metals missed by 0.4 eV per atom on average, and a compound carries its elements' errors in proportion.", "The states at the Fermi level are averaged over about 0.1 eV.", "A label such as Hf1 counts that element's sites, in the structure's order.", "The formation energy is relative to bcc Ba, hcp Hf and trigonal Se.", "Our list of phases has no other structure of this formula, so none was compared."], "values": {"formation_energy_eV_per_atom": -1.654, "energy_above_hull_meV_per_atom": 18, "cohesive_energy_eV_per_atom": 5.54, "band_gap_eV": 0.0, "states_at_fermi_level_per_eV_per_atom": 0.32, "unenhanced_sommerfeld_coefficient_mJ_per_K2_per_mol_of_atoms": 0.75, "density_g_per_cm3": 6.52, "volume_Å3_per_atom": 29.06, "magnetic_order": "none", "formation_energy_with_spin_orbit_eV_per_atom": -1.65, "band_gap_with_spin_orbit_eV": 0.0, "states_at_fermi_level_with_spin_orbit_per_eV_per_atom": 0.32, "dimensions_of_bonding": 3, "is_polar": false, "nearest_neighbours_Å": {"Hf–Se": 2.65, "Ba–Se": 3.18}, "neighbours": {"Ba": "6 Se at 3.18 Å", "Hf1": "6 Se at 2.65 Å [HfSe₆ octahedron]", "Hf2": "6 Se (2 at 2.67 and 4 at 2.70 Å) [HfSe₆ octahedron]", "Se1": "3 Hf at 2.67 Å", "Se2": "3 Hf (1 at 2.65 and 2 at 2.70 Å) and 1 Ba at 3.18 Å"}, "shortest_distances_of_other_pairs_Å": {"Hf–Hf": 3.74}, "lowest_mixture_of_other_formulas": [{"formula": "HfSe2", "space_group": "P-3m1", "share_of_atoms": 0.462, "formation_energy_eV_per_atom": -1.545, "structure_is_from": "the Materials Project"}, {"formula": "BaHfSe3", "space_group": "Pnma", "share_of_atoms": 0.385, "formation_energy_eV_per_atom": -1.942, "structure_is_from": "our own calculations"}, {"formula": "HfSe", "space_group": "P-6m2", "share_of_atoms": 0.154, "formation_energy_eV_per_atom": -1.375, "structure_is_by_analogy": true}], "energy_above_that_mixture_meV_per_atom": 18}, "structure": {"cell": {"a": 7.485, "c": 23.36}, "sites": [["Ba", "3a", 0, 0, 0], ["Hf", "3b", 0, 0, 0.5], ["Hf", "9d", 0.5, 0, 0.5], ["Se", "6c", 0, 0, 0.2341], ["Se", "18h", 0.164, 0.836, 0.568]], "relaxed_in": "r²SCAN+rVV10", "before_relaxation": {"source": "a calculated one from the Alexandria database", "space_group": "R-3m", "cell": {"a": 7.517, "c": 23.929}, "sites": [["Ba", "3a", 0, 0, 0], ["Hf", "3b", 0, 0, 0.5], ["Hf", "9d", 0.5, 0, 0.5], ["Se", "6c", 0, 0, 0.233], ["Se", "18h", 0.1643, 0.8357, 0.5672]]}}, "notes_on_the_results": {"notes": ["Through its 6 Se, Ba shares edges with 6 Hf, and corners with 6 Hf. Through its 6 Se, Hf1 shares edges with 6 Hf, and corners with 6 Ba. Through its 6 Se, Hf2 shares edges with 2 Ba and 6 Hf.", "The relaxed crystal is itself among the listed phases, one from Alexandria.", "No lower state came from starting with parallel or opposed spins."]}, "run_times": {"relaxation_and_ground_state": ["The learned potential PET-MAD, first guess at the structure, which DFT may not use (13 atoms): 11 s on 4 vCPUs (Intel Xeon).", "r²SCAN+rVV10 single point, 10 runs: from 9 s (13 atoms, 108 k-points, light settings) to 2.8 min (26 atoms, 49 k-points, spin-polarised, light settings) on 4 vCPUs, summing to 8.0 min.", "r²SCAN+rVV10 single point (13 atoms, 108 k-points, spin-polarised, light settings): 12 s on 16 vCPUs (AMD EPYC).", "r²SCAN+rVV10 single point (13 atoms, 245 k-points): 3 s on one H100 GPU.", "r²SCAN+rVV10 relaxation (13 atoms, 100 k-points, 5 steps): 8 s on 16 vCPUs (AMD EPYC).", "r²SCAN+rVV10 single point with band energies (13 atoms, 162 k-points, bands at 90 k-points): 47 s on 4 vCPUs (Intel Xeon 6975P-C).", "r²SCAN+rVV10 single point with density of states (13 atoms, 4×4×4 k-mesh, 8×8×8 k-mesh for the density of states): 9 s on 16 vCPUs (AMD EPYC).", "r²SCAN+rVV10+SOC single point with density of states (13 atoms, 4×4×4 k-mesh, 8×8×8 k-mesh for the density of states): 41 s on 16 vCPUs (AMD EPYC).", "Together these used 54 vCPU-minutes and 3 s of an H100."]}}